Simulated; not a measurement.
{"film": "amorphous In–Ga oxide (In:Ga = 1:1)", "defect": "one H in an oxygen vacancy", "method": "Plane-wave PAW DFT in VASP 6.6.1, with the potentials In_d, Ga_d_GW, Zn, O and H, at 450 eV, in a periodic amorphous cell of about 72 metal atoms, made self-consistent at the one k-point (¼, ¼, ¼). Each run begins with a rough one in PBEsol, which in a charged cell gives a BRMIX warning, as it starts from neutral atoms. Every run is a single point at a structure that r²SCAN relaxed in our DFT code, in a cell that a learned potential had quenched. A defect's structure is a minimum from a search about one site. It needn't be the lowest there, nor its charge the stable one. The cell has one defect for about 100 O, and a uniform background cancels any charge. Its O are matched to the perfect film's by the least movement, which also names any vacant site, and a distance from the defect is from the nearest of that site and its H. r²SCAN and LAK are meta-GGAs, and HSE06 is a screened hybrid. A shift is a core electron's binding energy, as XPS sees it, less its element's mean in the perfect cell. An initial-state shift has no hole, and is that of the depth of r²SCAN's 1s level, for the metals too. A shift with the hole comes from the cost in total energy of taking an electron from one atom's O 1s, In 3d, Ga 2p or Zn 2p shell and out of the cell, while the valence electrons relax, without spin, and the atoms and the other core electrons are held. That cost less the 1s level's depth is set against its mean over eight O, or two atoms of that metal, drawn at random from the perfect cell, and the difference is added to the initial-state shift. A defect's cell is aligned with the perfect one on the levels of the half of the atoms that lie furthest from the defect. The atoms described are any hydroxyl's O, the nearest metal to any H on metal and, where electrons are trapped, the nearby metal or pair of metals whose spheres gain most s electrons in r²SCAN. Beside an H, those must also match the metals that hold the electrons in our DFT code. If that leaves no O or no metal, the most changed one is added, which is that within 4 Å whose 1s level the defect moves most, up or down. In, Ga and Zn count as bonded to O within 2.65, 2.35 and 2.5 Å, and to H within 2.45, 2.2 and 2.25, and H to O within 1.3.", "film's_making": "The film is modelled by 8 cubic, periodic and stoichiometric cells of 180 atoms, with no surface and no hydrogen of their own. A learned potential cooled each from a melt, at 10 K/ps from 1,900 to 700 K, at no pressure. r²SCAN relaxed the cells to zero pressure, though a cube keeps a shear stress of about 1 GPa, and aged them: it put a vacancy (neutral, and +2) or a proton at each O, or a hydride beside each metal atom, relaxed, undid that and relaxed again, and kept any form that was over 0.04 eV lower with no O–O or metal–metal bond. A wider search can still find lower ones. A sputtered or ALD film isn't made so, and its structure may differ.", "known_errors": "An initial-state shift can have the wrong sign beside a defect: in our first 450 or so defects, r²SCAN's hole added 0.4 to 1.0 eV at a hydroxyl, and took 0.3 to 1.0 eV from a metal with trapped electrons, 0.2 ± 0.1 from a hydride's metal and 0.1 ± 0.2 from an O beside a vacancy. Beside a charged defect that was alone, with no free carriers, the shifts would be roughly 0.2 eV higher for each positive charge and lower for each negative one, which can be 100% of them, and that isn't added. The few drawn atoms leave the zero of the shifts with a hole unsure by about 0.04 eV, or 8% of a shift of 0.5 eV. In five defects' cells, a cutoff of 600 eV or four k-points moved r²SCAN's shifts by at most 0.01 eV, or 2% of their mean size. Between gases, such shifts were within about 5% of those of PySCF with all electrons, though each metal had only two or three gases. No larger cell was tried, and no second code has repeated a film.", "lab_check": "Against hydroxyls' measured O 1s shifts in eight crystalline hydroxides and oxyhydroxides, r²SCAN's were 14% (0.16 eV) off on average, mostly too small, which passes our bar of 25%. LAK's and HSE06's were 12% off. In amorphous InGaZnO₄, ZnGa₂O₄ and ZnAl₂O₄, seven separations of O 1s from a metal's line, less the same in that metal's own oxide, were 92% (0.23 eV) off in r²SCAN, which misses that bar, though the sources themselves scatter by 0.1 to 0.3 eV. The shifts of metal–metal bonds in GaSe and InSe had the right sign and were 33% too small, but are too few for a test. No shift at a vacancy or a hydride was checked.", "series": "XPS shifts: single H atoms in oxygen vacancies in amorphous In–Ga oxide (In:Ga = 1:1)", "cell": {"name": "cell 2, site 170, from a later search", "atoms_with_no_defect": "In36 Ga36 O108", "side_Å": 13.21, "film's_density_g/cm³": 6.02}, "charge": "−1", "hydrogen_is": "H on metal", "metals_about_the_vacant_site_in_the_perfect_film": "In2Ga", "atoms_within_4_Å_of_the_defect_or_described_below,_by_their_numbers_in_this_cell,_xyz_in_Å": "the vacant site: 0.88 -0.09 0.75; H 179: 0.00 0.00 0.00; Ga 70: 0.91 -0.81 2.06; In 11: 2.55 0.32 0.36; In 30: -1.12 1.09 0.91; Ga 66: 0.33 0.90 -2.08; O 149: -0.50 0.14 2.75; O 117: -1.37 1.49 -1.44; O 78: 0.40 -0.93 -2.29; O 134: -2.36 -0.62 0.82; O 89: 1.62 1.74 -1.02; O 146: -0.04 -2.50 1.84; O 140: -0.04 2.82 1.30; O 107: 2.09 -0.96 3.58; Ga 45: 1.87 -1.93 -1.74; Ga 36: -1.91 -2.17 1.58; O 106: 3.32 -0.89 -1.36; O 116: 3.51 -2.13 1.25; O 81: 1.54 -3.35 -0.67; In 5: 0.85 3.61 -0.42; O 173: 4.27 1.46 0.79; In 13: -3.85 0.15 -0.36; O 95: -2.07 -3.31 0.05; O 76: -3.27 1.97 0.92", "about_this_form": ["A wider search in r²SCAN has since found a lower form at this site and charge.", "In r²SCAN this form's highest filled level lies over the conduction edge or within 0.3 eV of it, so in a larger cell the band may take its electrons.", "Its H is bonded as at charge +1, and metals nearby trap the two further electrons. Except in Ga-rich films with no In, such forms nearly always lie over their site's form at +1 in HSE06, even with the Fermi level at the conduction edge."], "atoms": [{"line": "O 1s of atom 149", "is": "the most changed O within 4 Å", "neighbours_(and_how_many_O_each_metal_has)": "Ga at 1.84 Å (3 O), In at 2.15 Å (6 O), In at 2.16 Å (5 O)", "from_the_defect_Å": 2.44, "in_the_perfect_film": "Ga at 1.85 Å (4 O), In at 2.18 Å (6 O), In at 2.23 Å (6 O), Ga at 2.35 Å (5 O)", "moved_from_there_Å": 0.64, "initial-state_shift_in_r²SCAN_eV": -0.74, "of_which_the_change_from_the_perfect_film_eV": -0.56, "shift_with_the_hole_eV": {"r²SCAN": -0.85, "LAK": -0.87, "HSE06": -0.89}}, {"line": "In 3d of atom 30", "is": "the nearest metal to an H on metal", "neighbours": "O at 2.07, 2.12, 2.16, 2.33 and 2.40 Å; H at 1.81 Å; nearest metal Ga at 3.01 Å", "from_the_defect_Å": 1.81, "in_the_perfect_film": "O at 2.04, 2.09, 2.21, 2.23, 2.27 and 2.40 Å; nearest metal Ga at 2.94 Å", "moved_from_there_Å": 0.11, "initial-state_shift_in_r²SCAN_eV": -0.41, "of_which_the_change_from_the_perfect_film_eV": -0.37, "shift_with_the_hole_eV": {"r²SCAN": -0.62, "LAK": -0.62, "HSE06": -0.67}}, {"line": "In 3d of atom 11", "is": "a metal with a share of the trapped electrons", "neighbours": "O at 2.11, 2.19 and 2.24 Å; nearest metal Ga at 2.62 Å", "from_the_defect_Å": 1.77, "in_the_perfect_film": "O at 2.05, 2.06, 2.13, 2.17 and 2.20 Å; nearest metal Ga at 3.07 Å", "moved_from_there_Å": 0.32, "s_electrons_gained_in_r²SCAN": 0.18, "initial-state_shift_in_r²SCAN_eV": 0.2, "of_which_the_change_from_the_perfect_film_eV": 0.34, "shift_with_the_hole_eV": {"r²SCAN": -0.35, "LAK": -0.33, "HSE06": -0.38}}, {"line": "Ga 2p of atom 70", "is": "a metal with a share of the trapped electrons", "neighbours": "O at 1.84, 1.92 and 1.96 Å; nearest metal In at 2.62 Å", "from_the_defect_Å": 1.5, "in_the_perfect_film": "O at 1.81, 1.85, 1.85 and 1.86 Å; nearest metal Ga at 2.85 Å", "moved_from_there_Å": 0.45, "s_electrons_gained_in_r²SCAN": 0.06, "initial-state_shift_in_r²SCAN_eV": 0.09, "of_which_the_change_from_the_perfect_film_eV": 0.06, "shift_with_the_hole_eV": {"r²SCAN": -0.45, "LAK": -0.51, "HSE06": -0.47}}], "other_atoms_within_4_Å": {"columns": "the atom (and its neighbours), its distance from the defect in Å, its initial-state shift in r²SCAN, and the change in that from the perfect film, in eV", "rows": ["Ga 66 (4 O) 2.29 -0.30 -0.02", "O 117 (InGa2) 2.48 0.20 -0.29", "O 78 (InGa2) 2.50 0.17 0.10", "O 134 (In2Ga) 2.58 -0.62 -0.33", "O 89 (In2Ga) 2.59 -0.16 0.01", "O 146 (In2Ga2) 2.81 0.65 0.10", "O 140 (In2Ga) 3.10 -0.35 -0.11", "O 107 (Ga3) 3.20 0.33 -0.52", "Ga 45 (4 O) 3.20 0.08 0.18", "Ga 36 (4 O, was 5 O) 3.29 0.31 -0.14", "O 106 (In3Ga, was In2Ga) 3.33 0.27 0.26", "O 116 (In2Ga) 3.37 -0.52 -0.22", "O 81 (In2Ga) 3.62 -0.03 -0.01", "In 5 (5 O) 3.73 0.14 0.05", "O 173 (In2Ga) 3.74 0.11 -0.15", "In 13 (5 O) 3.87 -0.14 -0.06", "O 95 (InGa2) 3.90 0.55 0.24", "O 76 (In3Ga) 3.93 0.63 -0.02"]}, "initial-state_shifts_in_r²SCAN_of_the_cell's_107_O": {"mean_change_from_the_perfect_film_of_the_14_within_4_Å_eV": -0.11, "greatest_eV": {"here": 0.82, "at_the_same_sites_in_the_perfect_film": 1.05}, "number_over_+0.8_eV": {"here": 1, "at_the_same_sites_in_the_perfect_film": 2}}, "rough_addition_to_the_shifts_beside_the_defect_if_it_were_alone,_with_no_background_or_free_carriers,_as_a_point_charge_in_the_film's_calculated_static_permittivity_eV": -0.2, "mean_seconds_for_one_hole_on_16_vCPUs,_with_the_last_two_starting_from_r²SCAN's_orbitals": {"the start in PBEsol": 308, "r²SCAN": 470, "LAK": 561, "HSE06": 2818}, "run_times": ["r²SCAN ground state, with core levels and field gradients, in VASP, 2 runs (180 atoms): 407 to 791 s each on 16 vCPUs (AMD EPYC).", "single points with a core hole in r²SCAN, then LAK, then HSE06, in VASP, 4 runs (180 atoms): 3,379 to 5,064 s each on 16 vCPUs (AMD EPYC).", "LAK ground state, with core levels and field gradients, in VASP (180 atoms): 1,023 s on 16 vCPUs (AMD EPYC).", "HSE06 ground state, with core levels and field gradients, in VASP (180 atoms): 3,179 s on 16 vCPUs (AMD EPYC)."]}